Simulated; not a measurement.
{"formula": "Cs2CdGe3Se8", "space_group": "P2_12_12_1", "property": "the gap and the moments in a hybrid functional", "method": {"name": "a hybrid functional, starting from the crystal as relaxed in r²SCAN+rVV10", "program": "dft", "settings": {"hybrid": "B3LYP"}, "run_in": "B3LYP", "as_run": ["The DFT code calculated the crystal as relaxed in r²SCAN+rVV10, with no atom moved, in B3LYP, which has 20% exact exchange at every range, with parameters fitted to molecules."], "in_general": "Bands and any moments are made self-consistent in the hybrid from the ground state's magnetic order, with atoms held and without spin–orbit coupling. The less a crystal screens, the more exact exchange it needs. In our tests against 125 nonmagnetic solids' measured gaps, HSE06 was mostly nearer where PBE0 gave under 5 eV, which averaged 0.5 too wide. PBE0 was nearer above. Beyond 6.5 eV both fell short. The DFT code gives the levels and the moments, and our own scripts find the band edges among them."}, "notes": ["The DFT code calculated the crystal as relaxed in r²SCAN+rVV10, with no atom moved, in B3LYP, which has 20% exact exchange at every range, with parameters fitted to molecules."], "values": {"band_gap_by_B3LYP_in_eV": 2.69}, "structure": {"cell": {"a": 7.716, "b": 12.597, "c": 17.847}, "sites": [["Cs", "4a", 0.2307, 0.1874, 0.3472], ["Cs", "4a", 0.2446, 0.1187, 0.9492], ["Cd", "4a", 0.0176, 0.0014, 0.6534], ["Ge", "4a", 0.0178, 0.5272, 0.3452], ["Ge", "4a", 0.2368, 0.5532, 0.675], ["Ge", "4a", 0.2412, 0.5633, 0.0167], ["Se", "4a", 0.0049, 0.9121, 0.2635], ["Se", "4a", 0.0005, 0.401, 0.4477], ["Se", "4a", 0.0065, 0.1279, 0.7717], ["Se", "4a", 0.0138, 0.1275, 0.5341], ["Se", "4a", 0.2177, 0.3687, 0.6408], ["Se", "4a", 0.2246, 0.1361, 0.1509], ["Se", "4a", 0.2317, 0.3785, 0.0496], ["Se", "4a", 0.2409, 0.365, 0.8414]], "relaxed_in": "r²SCAN+rVV10", "starting_structure": "a measured one from the Crystallography Open Database"}, "notes_on_the_results": {"notes": ["Band gap (B3LYP): 2.69 eV, indirect, from a point near k = (0, 0.31, 0) to Γ. At their nearest, the two edges' k-points lie 0.15 Å⁻¹ apart. The least direct gap is 2.73 eV, at Γ. r²SCAN+rVV10's own gap is 1.83 eV, and its least direct gap is 1.85 eV. Here k is in the reciprocal axes of the conventional cell."]}, "run_times": {"this_calculation": ["B3LYP single point with band energies (56 atoms, 4 k-points, bands at 2 k-points): 4.3 min on 32 vCPUs (AMD EPYC)."]}}